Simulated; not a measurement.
{"formula": "LaCmZr2O7", "space_group": "Imma", "property": "altermagnetism and spin splitting", "method": {"name": "r²SCAN", "program": "dft", "known_error": "Its classing of a given order agreed with a second analysis for all 137 antiferromagnets in our tests, and r²SCAN overstated the largest splitting by 40% in the one metal that we set against photoemission (Yang et al., arXiv:2405.12575)."}, "notes": ["These values belong to the calculated collinear order, which may well not be the real one, and another order would have others.", "The remaining notes are on the crystal's structure and ground state.", "Nearly all the compounds of Cm from which the hull is built are copies of like elements' compounds, so a missing competing phase is likelier than usual.", "The gap in r²SCAN is typically 20 to 30% too narrow, by our tests.", "With spin–orbit coupling a gap in r²SCAN is usually too narrow, so it needn't be nearer the real one than the gap without.", "r²SCAN can choose the wrong magnetic order, or give one to a crystal that really has none."], "caution": "Some of these results are doubtful; see the notes after them.", "values": {"is_altermagnet": true, "largest_spin_moment_within_a_sphere_μB": 6.36, "wave_type": "d", "mean_splitting_in_the_top_1_eV_of_filled_states_eV": 0.037, "mean_splitting_in_the_bottom_1_eV_of_empty_states_eV": 0.026, "largest_splitting_in_those_filled_states_eV": 0.197, "is_clearly_below_other_sorts_of_order": false, "best_other_order_less_best_altermagnet_meV_per_magnetic_atom": -0.1}, "structure": {"cell": {"a": 7.6, "b": 7.594, "c": 10.746}, "sites": [["La", "4a", 0, 0, 0], ["Cm", "4c", 0.25, 0.25, 0.25], ["Zr", "4b", 0, 0, 0.5], ["Zr", "4d", 0.25, 0.25, 0.75], ["O", "4e", 0, 0.25, 0.1294], ["O", "4e", 0, 0.25, 0.4166], ["O", "4e", 0, 0.25, 0.8329], ["O", "16j", 0.2073, 0.0406, 0.6259]], "relaxed_in": "r²SCAN", "starting_structure": "a guess, made by putting other elements into another crystal's structure, with its cell estimated from like compounds, by learned potentials and a fit to DFT's volumes"}, "ground_state": {"method": "r²SCAN", "program": "dft", "energy_above_hull_meV_per_atom": 0, "magnetic_order": "antiferromagnetic"}, "notes_on_the_results": {"notes": ["In the calculated order, spins are opposed in all of the Cm–Cm pairs at 3.80 Å. The real crystal's pattern can be another.", "It is an altermagnet, of d-wave type. No translation or inversion takes one spin's atoms to the other's, but a twofold rotation does. So the two spins' bands are split, with a sign that changes across two surfaces through Γ. Of the orders that were searched, the best that isn't an altermagnet lies within 0.5 meV per Cm of it, which is too close to rank. That compares the best order of each sort on the structure and k-points of the search's rougher runs, and so leaves out what each gains by relaxing. An order that alternates from cell to cell is no altermagnet. For each of the 4 distinct ways to double the cell, the one that is most like this order was also run, with no atom moved from this order's own relaxed structure. The lowest of those, which alternates across the (001) planes, lies within 0.5 meV per Cm of it, which is too close to rank. The energy that is given for the best other order counts the lowest of the doubled cells too.", "The splittings leave out spin–orbit coupling, and are between each band and the same band of the other spin at its k-point. A mean splitting is over a mesh of 251 k-points that is skewed to keep off the planes where symmetry allows no splitting. The largest splitting found in the top 1 eV of the filled states is 0.20 eV, between −0.68 and −0.48 eV from the valence top, at a point near k = (0.46, 0.03, 0.57). Bands are paired in order of energy, which understates a splitting where they cross. Here k is in the reciprocal axes of the conventional cell."]}, "run_times": {"this_property": ["r²SCAN single point with band energies (22 atoms, 5×5×5 k-mesh, bands at 125 k-points, spin-polarised): 1.7 min on 16 vCPUs (Intel Xeon).", "r²SCAN single point, 5 runs (spin-polarised): from 40 s (22 atoms, 4×4×4 k-mesh) to 80 s (44 atoms, 32 k-points) on 16 vCPUs (Intel Xeon), summing to 4.9 min.", "Together these used 1.8 vCPU-hours."]}}